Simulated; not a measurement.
{"formula": "Mn3Co4Ge", "space_group": "I4/mmm", "property": "Bader charges", "method": {"name": "r²SCAN, with Bader's analysis of the density", "program": "our DFT code", "known_error": "In our tests on over 100 crystals, our DFT code's and VASP's mean charges of an element differed by 0.01 e in the median, and by about 0.3 e at most, in perchlorates, where our DFT code's match a calculation with all the electrons."}, "notes": ["A Bader charge is not an oxidation state: in a salt it's usually smaller, and in an alloy it also counts how the atoms share the space.", "Our own script averages the atoms' charges, and gives any maximum of the density on a bond between two like atoms of a non-metal or metalloid to those atoms.", "Electrons between the atoms, as in an electride, count as an atom's unless the density has a maximum there.", "The remaining notes are on the crystal's structure and ground state.", "r²SCAN puts the magnetic metals Cr, Fe and Co too low in energy beside many of their compounds, so one that has been made can seem unstable, most of all where that element is among its competing phases.", "r²SCAN can give a metal moments that are too large, or that the real one lacks, and can choose the wrong order.", "r²SCAN's large moments on Mn made several metals' volumes over 5% too large in our tests."], "values": {"mean_charges_e": {"Mn": 0.52, "Co": -0.37, "Ge": -0.07}, "mean_basin_volumes_Å3": {"Mn": 10.3, "Co": 11.9, "Ge": 13.2}}, "structure": {"cell": {"a": 4.016, "c": 11.394}, "sites": [["Mn", "2a", 0, 0, 0], ["Mn", "4e", 0, 0, 0.251], ["Co", "8g", 0, 0.5, 0.1255], ["Ge", "2b", 0, 0, 0.5]], "relaxed_in": "r²SCAN", "starting_structure": "a calculated one from the Alexandria database"}, "ground_state": {"method": "r²SCAN", "program": "our DFT code", "energy_above_hull_meV_per_atom": 37, "magnetic_order": "ferromagnetic"}, "run_times": {"this_property": ["Our DFT code, r²SCAN single point with Bader charges (8 atoms, 864 k-points, spin-polarised): 47 s on 4 vCPUs (AMD EPYC)."]}}